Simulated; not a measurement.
{"film": "amorphous In–Ga–Zn oxide (In:Ga:Zn = 3:2:1)", "defect": "an oxygen vacancy", "series": "Oxygen vacancies in amorphous In–Ga–Zn oxide (In:Ga:Zn = 3:2:1), from site to site", "method": "Plane-wave PAW DFT in our DFT code, at the one k-point (¼, ¼, ¼) and at the film's own fixed lattice. r²SCAN found the structures, with the middle of a smooth cutoff at 330 eV in the searches and then at 540 eV. HSE06, DD-PBE0 and HISS are single points at those structures, at 510 eV. DD-PBE0 has 1/ε∞ = 0.267 of exact exchange, by the film's calculated ε∞, and HISS is a double range-separated hybrid. An even number of electrons was relaxed without spin, and then tested for a lower magnetic state in r²SCAN, but in the hybrids only at saddles with a narrow gap. \"HSE06, relaxed\" is no single point, but has each structure converged again in HSE06. At each charge DFT relaxed starting structures about the site, and for a full shell that stayed there a learned potential proposed more. The lowest form at the site was taken, which needn't be the lowest in the cell. Where hops were searched, it then settled, step by step, into any lower minimum that it reaches with its electrons kept, either over less than 0.2 eV or, if that minimum is no hop away, by a way no higher than its lowest hop. Values are for the settled form unless they say otherwise. A vacancy lies at that O site of the perfect film which is left over when all O are matched to those by the least movement, so it can move while trapped electrons stay on some of the same metals. An ionised one often settles at another site, and its main level then includes that move. Annealing, which wasn't done, would let an ionised one find lower sites and the glass close up further about it, and so raise its levels. A formation energy has the Fermi level at the conduction edge, counts O from ½O₂ and H from ½H₂ at rest, and has Kumagai and Oba's correction for a charge's images. A level (q/q′) is the Fermi level at which those charges tie. Levels are counted from the same method's conduction edge in the perfect cell, with its atoms at rest, so a negative one is in the gap and a positive one in the band. That edge is at Γ, from a 2×2×2 mesh. Electrons that spread over more than a quarter of the atoms are the band's, and give no value. Atoms' shares and charges, lengths and harmonic wavenumbers are r²SCAN's. A free energy adds the ideal gas and three modes for each atom that comes or goes, and no other change in the film's vibrations or edges. To see whether the glass itself had relaxed, each full shell's form was undone, with any missing O put back in the best of up to 25 holes. A form one hop away wasn't, and may include such a gain. It's the end of one of the lowest few hops, and others may end lower. In, Ga and Zn count as bonded to O within 2.65, 2.35 and 2.5 Å, and to H within 2.45, 2.2 and 2.25. A bond to O is broken or made if it passes that by 0.15 Å on both sides. Coordinates are in Å from the O, the vacant site, the H or the middle of two H.", "film's_making": "The film is modelled by 8 cubic, periodic and stoichiometric cells of 174 atoms, with no surface and no hydrogen of their own. A learned potential cooled each from a melt, at 10 K/ps from 1,900 to 700 K, at no pressure. r²SCAN relaxed the cells to zero pressure, though a cube keeps a shear stress of about 1 GPa, and aged them: it put a vacancy (neutral, and +2) or a proton at each O, or a hydride beside each metal atom, relaxed, undid that and relaxed again, and kept any form that was over 0.04 eV lower with no O–O or metal–metal bond. A wider search can still find lower ones. A sputtered or ALD film isn't made so, and its structure may differ.", "known_errors": "At 34 sites r²SCAN's search was repeated with twice the effort and another seed. Of their 60 forms, 49 kept their energy within 0.05 eV. Seven came out lower, by up to 0.4 eV (about 30% of r²SCAN's gap), and four higher, by up to 0.75. Forms in five compositions were relaxed again in cells eight times as large, in r²SCAN at the lower cutoff and with no new search. Some bare vacancies then gave their electrons to the band, and fell by 0.4 to 1.5 eV (30% of r²SCAN's gap or more), so the small cell can hold forms that a film wouldn't. They were all three neutral ones whose filled level lay within 0.3 eV of the conduction edge, three of 13 from there to 0.7, and seven of nine at +1 within 0.6, but none of 13 deeper forms. With electrons kept at the defect, 39 levels moved by 0.05 eV (root mean square; 4% of that gap), and 81 formation energies by 0.06, but 20 others, in which more than five atoms move over 0.5 Å, by 0.18 (15%). At the same structures, 16 r²SCAN levels differed in VASP by 0.04 eV, and 40 formation energies by 0.07 (root mean squares; 3 and 5% of the gap). From each method's conduction edge, 29 levels lay on average 0.57 eV higher in r²SCAN than in the RPA with G₀W₀'s edge, and 0.40 higher in HSE06 (19 and 14% of G₀W₀'s gap). DD-PBE0's and HISS's differed from the RPA's by 2 and 5% of it (root mean squares), though their gaps are 17% wider. Where the ionised vacancy barely stays at its site, how far it settles depends on the search. ", "lab_check": "We found no measured thermodynamic level or formation energy of this defect in an amorphous film, so those and their trends with composition are unchecked. In crystalline ZnO, each method makes the vacancy deep, with no stable +1 charge, as is observed. Its filled level's depth there was 32% (1.0 eV) less than its absorption peak's energy in HSE06, which misses our bar of 0.8 eV, and 9 to 11% less in DD-PBE0 and HISS. With no bar set, 53 neutral vacancies' filled levels in amorphous InGaZnO₄ were compared with the mean optical depths of states in two sorts of transistor, which were put down to vacancies only by comparison with DFT. On average HSE06's were 17 and 31% too shallow, DD-PBE0's 36 and 13% too deep, and HISS's within 15%. HSE06's gap of amorphous InGaZnO₄ is 21% under measured ones, and DD-PBE0's and HISS's are 8 to 9% over.", "cell": {"atoms": "In36 Ga24 Zn12 O102", "side_Å": 13.07, "film's_density_g/cm³": 6.15}, "site": "cell 7, site 78 (InGaZn), an O that was chosen at random, apart from its cell's others", "that_O_in_the_perfect_film": {"its_metals_(and_how_many_O_each_has)": "Ga at 1.82 Å (4 O), Zn at 1.99 Å (4 O), In at 2.23 Å (5 O)", "Bader_charge_e": -1.3, "electron's_potential_energy_over_the_mean_at_O_eV": 0.33, "atoms_within_3.5_Å_xyz": "O 0.00 0.00 0.00; Ga 0.39 -0.85 1.57; Zn 1.41 -0.12 -1.41; In -1.35 -1.27 -1.24; O 0.61 -1.98 -1.74; O -2.25 0.69 -1.63; O -2.06 -2.10 0.51; O 0.89 -2.60 1.25; In -0.75 2.34 -1.81; O 0.63 1.14 -2.76; O 1.99 -0.32 2.36; O -0.95 -0.82 2.87; O -2.71 0.99 1.49; O 2.96 0.97 -1.25; Ga 1.29 -3.15 -0.43; O 0.32 2.23 2.66; Ga -1.55 1.94 2.45"}, "cell's_gap_eV": {"r²SCAN": 1.29, "HSE06": 2.39, "DD-PBE0": 3.25, "HISS": 3.32, "HSE06, relaxed": 2.43}, "calculated_static_permittivity_in_the_correction": 14.0, "charges": [{"charge": "+2", "starting_structures": "29, of which 1 went to another place or bonding", "film's_change": {"furthest_move": "Ga by 0.61 Å", "move_over_0.5_Å": "1 Ga, 1 O, 1 Zn and 1 In", "bonds_broken": "2 In–O", "bonds_made": "3 In–O, 1 Ga–O and 1 Zn–O"}, "atoms_within_3.5_Å_xyz": "Ga 0.09 -1.36 1.75; O -1.56 -1.83 0.58; O 0.62 -1.89 -1.57; In -1.43 -1.48 -1.47; Zn 1.72 -0.29 -1.88; O 1.73 -0.44 2.09; O -2.14 0.61 -1.63; O -2.46 0.91 1.38; O 0.67 1.12 -2.79; In -0.73 2.35 -1.88; O 0.93 -2.89 1.36; O 2.95 0.98 -1.25; O -1.11 -1.07 3.08; Ga 1.36 -3.19 -0.38; O 0.29 2.27 2.64", "formation_energy_eV": {"r²SCAN": 3.7, "HSE06": 3.98, "DD-PBE0": 4.76, "HISS": 5.19, "HSE06, relaxed": 4.06}, "of_which_the_images'_correction_in_r²SCAN_eV": 0.41, "a_lower_form_one_hop_away": {"hop": "the vacancy moves", "barrier_in_r²SCAN_eV": 0.56, "formation_energy_eV": {"r²SCAN": 3.35, "HSE06": 3.53, "DD-PBE0": 4.3, "HISS": 4.6, "HSE06, relaxed": 3.57}}}, {"charge": "+1", "starting_structures": "6, of which 1 gave electrons to the conduction band", "trapped_electrons": {"of_the_highest_filled_level": "Ga with 3 O has 37% (and gains 0.52 e)"}, "film's_change": {"furthest_move": "In by 0.50 Å", "bonds_broken": "1 In–O", "bonds_made": "2 In–O and 1 Zn–O"}, "trapped_electrons'_Kohn–Sham_level_eV": {"r²SCAN": -0.41, "HSE06": -0.86, "DD-PBE0": -1.63, "HISS": -1.39, "HSE06, relaxed": -0.94}, "formation_energy_eV": {"r²SCAN": 3.82, "HSE06": 3.95, "DD-PBE0": 4.36, "HISS": 4.73, "HSE06, relaxed": 4.01}, "of_which_the_images'_correction_in_r²SCAN_eV": 0.11}, {"charge": "0", "starting_structures": "34, of which 3 gave electrons to the conduction band", "trapped_electrons": {"of_the_highest_filled_level": "Ga with 3 O has 23% (and gains 0.72 e), Zn with 3 O has 19% (and gains 0.44 e)", "closest_of_those_metals": "Ga–Zn at 2.53 Å, against 3.23 in the perfect film"}, "film's_change": {"furthest_move": "Zn by 0.57 Å", "move_over_0.5_Å": "1 Zn"}, "atoms_within_3.5_Å_xyz": "Zn 1.17 0.05 -0.91; Ga 0.50 -0.73 1.40; In -1.42 -1.47 -1.40; O 0.60 -1.93 -1.67; O -2.21 0.59 -1.62; O 0.60 1.09 -2.53; O -2.05 -2.10 0.45; O -0.89 -0.74 2.75; O 0.90 -2.57 1.28; In -0.81 2.40 -1.84; O -2.65 1.00 1.42; O 2.01 -0.35 2.50; O 2.89 0.91 -1.15; Ga 1.28 -3.13 -0.39; Ga -1.53 1.92 2.46; O 0.53 3.43 -0.38", "trapped_electrons'_Kohn–Sham_level_eV": {"r²SCAN": -0.84, "HSE06": -1.44, "DD-PBE0": -2.23, "HISS": -2.0, "HSE06, relaxed": -1.46}, "formation_energy_eV": {"r²SCAN": 3.75, "HSE06": 3.58, "DD-PBE0": 3.62, "HISS": 3.98, "HSE06, relaxed": 3.57}}], "level_(+2/0)_from_the_conduction_edge_eV": {"r²SCAN": 0.03, "HSE06": -0.2, "DD-PBE0": -0.57, "HISS": -0.61, "HSE06, relaxed": -0.24}, "that_level_with_the_lower_forms_one_hop_away_eV": {"r²SCAN": 0.2, "HSE06": 0.03, "DD-PBE0": -0.34, "HISS": -0.31, "HSE06, relaxed": 0.0}, "stable_charge_at_the_conduction_edge,_before_any_hop": {"r²SCAN": "+2", "HSE06": "0", "DD-PBE0": "0", "HISS": "0", "HSE06, relaxed": "0"}, "those_methods_agree_on_it": false, "levels_with_every_charge_at_the_chosen_site_eV": {"(+2/+1)": {"r²SCAN": 0.12, "HSE06": -0.02, "DD-PBE0": -0.4, "HISS": -0.45, "HSE06, relaxed": -0.05}, "(+1/0)": {"r²SCAN": -0.07, "HSE06": -0.37, "DD-PBE0": -0.74, "HISS": -0.76, "HSE06, relaxed": -0.44}}, "correlation_energy_U_there,_the_second_electron's_level_less_the_first's_eV": {"r²SCAN": -0.19, "HSE06": -0.35, "DD-PBE0": -0.34, "HISS": -0.3, "HSE06, relaxed": -0.39}, "notes": ["At charge +1, in r²SCAN, the highest filled level lies over the conduction edge or within 0.6 eV of it, so in a larger cell the band may take its electrons.", "In HSE06 and relaxed HSE06, the other charge is the stable one after that hop."], "note_on_the_runs": "A run of rough relaxations has up to four, with the time of all and the steps of the longest.", "run_times": ["rough r²SCAN relaxations of a search, in our DFT code, 31 runs (173 to 174 atoms): 91 to 3,037 s each on 4 vCPUs (AMD EPYC, Intel Xeon).", "relaxations with a learned potential, and not DFT, 2 runs (173 atoms): 5 s each on one shared H100.", "r²SCAN relaxation and single point, in our DFT code, 3 runs (173 atoms): 222 to 1,670 s each on 8 vCPUs (AMD EPYC, Intel Xeon).", "single points in HSE06, DD-PBE0, HISS, with the search for lower states, in our DFT code, 3 runs (173 atoms): 47 to 97 s each on one H100.", "HSE06 relaxation and single point, in our DFT code, 3 runs (173 atoms): 25 to 49 s each on one H100.", "the molecule O₂ in each method, in our DFT code (2 atoms): 291 s on 8 vCPUs (AMD EPYC).", "r²SCAN force constants by finite differences, in our DFT code (174 atoms): 216 s on 8 vCPUs (AMD EPYC).", "rough r²SCAN relaxations of a search, in our DFT code (174 atoms): 15 s on one H200.", "r²SCAN relaxation and single point, in our DFT code (174 atoms): 17 s on one H200.", "single points in HSE06, DD-PBE0, HISS, with the search for lower states, in our DFT code (174 atoms): 40 s on one H200.", "HSE06 relaxation and single point, in our DFT code (174 atoms): 29 s on one H200.", "single points in r²SCAN, HSE06, DD-PBE0, HISS, with the search for lower states, in our DFT code (174 atoms): 172 s on one H200.", "single points in HSE06, with the search for lower states, in our DFT code (174 atoms): 41 s on one H200."]}